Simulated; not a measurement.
{"formula": "TiN", "space_group": "Fm-3m", "property": "relaxed structure and ground state", "method": {"name": "PBE", "program": "VASP 6.6.1", "in_general": "The crystal is relaxed with density functional theory in VASP, a plane-wave PAW code, using PBE, a GGA functional, with spin. DFT starts from a learned potential's guess (PET-MAD or PET-OMat) where that lies near the starting structure, and from the starting structure too where the guess goes far. A few collinear magnetic orders are tried wherever a moment survives, and the relaxation keeps the starting symmetry unless such an order lowers it. All this is at 0 K, for perfectly ordered crystals, without zero-point energy, spin–orbit coupling, a Hubbard U or long-range dispersion forces. VASP gives the energies, forces and stresses, and our own optimiser moves the atoms and the cell, with the stress corrected for the finite cutoff."}, "values": {"volume_Å3_per_atom": 9.57, "density_g_per_cm3": 5.37, "formation_energy_eV_per_atom": -1.723, "band_gap_eV": 0.0, "magnetic_order": "none"}, "structure": {"cell": {"a": 4.246}, "sites": [["Ti", "4a", 0, 0, 0], ["N", "4b", 0.5, 0.5, 0.5]], "relaxed_in": "PBE", "starting_structure": "a measured one from the Crystallography Open Database", "before_relaxation": {"space_group": "Fm-3m", "cell": {"a": 4.238}, "sites": [["Ti", "4a", 0, 0, 0], ["N", "4b", 0.5, 0.5, 0.5]]}}, "measured": ["Measured at an unlisted temperature: a = 4.238 Å (Acta Chemica Scandinavica, 1954; COD 1100036). The relaxed volume is 0.6% larger."], "notes_on_the_results": {"notes": ["Relaxed TiN: space group Fm-3m, 2 atoms in the primitive cell, 9.57 Å³ per atom, 5.37 g/cm³", "Neighbours: Ti has 6 N at 2.12 Å and 12 Ti at 3.00 Å [TiN₆ octahedron]. N has 6 Ti at 2.12 Å.", "Formation energy: −1.723 eV per atom, from hcp Ti (space group P6_3/mmc) and N₂ molecules.", "Magnetism: no moments. No lower state came from starting with parallel spins.", "Band gap (PBE): none, so it is a metal. The density of states at the Fermi level, averaged over about 0.1 eV, is 0.42 per eV per atom."]}, "run_times": {"this_calculation": ["VASP, PBE single point, 3 runs (2 atoms, light settings): from 7 s (2,000 k-points) to 11 s (2,000 k-points, spin-polarised) on 16 vCPUs, summing to 28 s.", "The learned potential PET-OMat, finite-difference Hessian to precondition DFT's relaxation, 2 runs (2 atoms): 7 to 9 s each on 4 vCPUs.", "VASP, PBE relaxation, 2 runs (2 atoms): 12 s (18×18×18 k-mesh, 1 step) and 20 s (13×13×13 k-mesh, 2 steps) on 16 vCPUs (AMD EPYC).", "VASP, PBE single point with band energies (2 atoms, 13×13×13 k-mesh, bands at 182 k-points): 12 s on 16 vCPUs (AMD EPYC).", "Together these used 20 vCPU-minutes."]}}